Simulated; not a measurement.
{"formula": "InTeF", "space_group": "P2_1/m", "property": "phonon spectrum", "method": {"name": "harmonic phonons by finite displacements in r²SCAN+rVV10", "program": "Our DFT code for the forces and phonopy 4.13 for the interpolation, with our own scripts for the force constants and sums", "known_error": "In our tests of r²SCAN, 11 of 136 crystals with a measured structure had an imaginary mode, and in 7 crystals whose lowest mode was at 20i to 73i cm⁻¹, VASP's lay within 9 cm⁻¹ of it."}, "notes": ["The force constants are from frozen waves at 8 distinct wavevectors, on a superlattice that is at least 8 Å across.", "The LO–TO splitting is from Born charges and ε∞ found by perturbation theory in our DFT code with r²SCAN.", "The optical frequencies at Γ are without the shift of the longitudinal modes.", "The zone's boundary is listed only where a wave doubles the cell.", "The dispersion's lines are in the reciprocal axes of the conventional cell, and run from Γ up to the wave that doubles the primitive cell. A point with * is interpolated, which is least sure for the lowest branches, and can make a real mode imaginary. At ζ = 0 the longitudinal modes have their shift for that direction. On a superlattice under 10 Å across, a low mode with * can be off by half or more, as one was in our test of HfVGe.", "A negative frequency is an imaginary one.", "Wavevectors q are in the reciprocal axes of the conventional cell.", "The values leave out spin–orbit coupling.", "The remaining notes are on the crystal's structure and ground state.", "The gap in r²SCAN+rVV10 is typically 20 to 30% too narrow, by our tests."], "caution": "Some of these results are doubtful; see the notes after them.", "values": {"has_imaginary_modes": true, "most_imaginary_frequency_cm-1": -60, "most_imaginary_at": "q = (1/2, 0, 1/2)", "highest_frequency_cm-1": 466, "optical_frequencies_at_gamma_cm-1": [-48, 44, 55, 118, 120, 121, 131, 136, 167, 172, 196, 205, 260, 395, 402], "highest_longitudinal_frequency_at_gamma_cm-1": 466, "frequencies_at_zone_boundary_cm-1": {"q = (1/2, 0, 1/2)": [-60, 23, 29, 36, 64, 83, 85, 122, 126, 134, 158, 159, 185, 191, 192, 264, 403, 440], "q = (1/2, 0, 0)": [-60, 19, 31, 39, 64, 83, 88, 120, 129, 133, 152, 161, 183, 188, 195, 263, 403, 444], "q = (0, 0, 1/2)": [-48, 16, 24, 39, 41, 52, 118, 124, 125, 129, 135, 170, 176, 194, 232, 260, 395, 402], "q = (1/2, 1/2, 0)": [-23, -23, 53, 53, 75, 75, 117, 117, 124, 124, 155, 155, 189, 189, 232, 232, 404, 404], "q = (1/2, 1/2, 1/2)": [-9, -9, 51, 51, 69, 69, 117, 117, 132, 132, 157, 157, 183, 183, 233, 233, 403, 403], "q = (0, 1/2, 1/2)": [15, 15, 62, 62, 73, 73, 100, 100, 143, 143, 168, 168, 175, 175, 244, 244, 402, 402], "q = (0, 1/2, 0)": [26, 26, 60, 60, 72, 72, 100, 100, 141, 141, 161, 161, 179, 179, 240, 240, 403, 403]}, "dispersion_cm-1": {"(ζ, 0, 0)": {"ζ = 0": [-48, 0, 0, 0, 44, 55, 120, 121, 126, 131, 136, 167, 173, 196, 205, 260, 402, 452], "ζ = 1/8*": [-50, 7, 10, 23, 48, 54, 116, 120, 128, 131, 139, 165, 176, 195, 204, 261, 402, 451], "ζ = 1/4*": [-55, 13, 20, 40, 56, 58, 108, 120, 129, 130, 144, 164, 180, 192, 201, 262, 403, 448], "ζ = 3/8*": [-58, 18, 27, 41, 62, 71, 98, 120, 129, 132, 149, 162, 183, 188, 197, 262, 403, 445], "ζ = 1/2": [-60, 19, 31, 39, 64, 83, 88, 120, 129, 133, 152, 161, 183, 188, 195, 263, 403, 444]}, "(0, ζ, 0)": {"ζ = 0": [0, 0, 0, 44, 55, 63, 118, 121, 131, 136, 167, 168, 172, 196, 205, 260, 395, 402], "ζ = 1/8*": [-3, 15, 17, 47, 55, 69, 115, 122, 133, 135, 165, 172, 172, 198, 199, 260, 396, 403], "ζ = 1/4*": [-29, 18, 33, 62, 71, 72, 105, 122, 128, 141, 162, 172, 178, 184, 210, 257, 398, 404], "ζ = 1/3*": [-32, 29, 44, 65, 73, 80, 96, 115, 131, 144, 160, 171, 177, 180, 220, 254, 400, 404], "ζ = 3/8*": [-29, 33, 49, 64, 74, 79, 94, 111, 134, 144, 160, 168, 177, 180, 225, 251, 401, 404], "ζ = 1/2": [26, 26, 60, 60, 72, 72, 100, 100, 141, 141, 161, 161, 179, 179, 240, 240, 403, 403]}, "(0, 0, ζ)": {"ζ = 0": [-48, 0, 0, 0, 44, 55, 118, 120, 121, 131, 136, 167, 172, 196, 236, 260, 395, 402], "ζ = 1/8*": [-48, 6, 6, 15, 43, 55, 118, 121, 122, 131, 136, 168, 173, 196, 236, 260, 395, 402], "ζ = 1/4*": [-48, 11, 13, 27, 42, 54, 118, 122, 123, 130, 135, 169, 173, 195, 234, 260, 395, 402], "ζ = 3/8*": [-48, 14, 21, 36, 42, 53, 118, 123, 124, 129, 135, 170, 175, 194, 232, 260, 395, 402], "ζ = 1/2": [-48, 16, 24, 39, 41, 52, 118, 124, 125, 129, 135, 170, 176, 194, 232, 260, 395, 402]}}, "density_of_states": {"bin_width_cm-1": 25, "percent_of_modes": [4, 8, 13, 6, 9, 13, 11, 11, 4, 3, 4, 0, 0, 0, 0, 1, 10, 1, 0], "percent_imaginary": 5.5}, "mean_frequency_cm-1": null, "zero_point_energy_meV_per_atom": null, "vibrational_entropy_J_per_K_mol_atoms": null, "isochoric_heat_capacity_J_per_K_mol_atoms": null}, "structure": {"cell": {"a": 5.853, "b": 4.143, "c": 6.638, "beta": 111.78}, "sites": [["In", "2e", 0.2386, 0.25, 0.4431], ["Te", "2e", 0.6757, 0.25, 0.8186], ["F", "2e", 0.8672, 0.25, 0.3985]], "relaxed_in": "r²SCAN+rVV10", "starting_structure": "a calculated one from the Alexandria database"}, "ground_state": {"method": "r²SCAN+rVV10", "program": "our DFT code", "energy_above_hull_meV_per_atom": 56, "magnetic_order": "none"}, "notes_on_the_results": {"notes": ["There are imaginary modes at 6 of the 8 wavevectors that were calculated. The lowest calculated mode is 60i cm⁻¹ at q = (1/2, 0, 1/2). It has 69% of its kinetic energy on F, 17% on In and 13% on Te, and moves the atoms mostly along b. F moves furthest. So the crystal would distort at 0 K, unless zero-point motion prevents it. Heat can make such a structure stable, which harmonic phonons can't show.", "The sums over the modes don't count as values, since they need every mode to be real. With every imaginary mode, which is 5.5% of all, taken as a real one of the same size, the sums over the zone give a mean frequency of 153 cm⁻¹, a zero-point energy of 28.4 meV per atom, and at 298 K an entropy of 40.4 and a heat capacity of 23.4 J/(K·mol of atoms). The lowest gap in the spectrum runs from 264 to 395 cm⁻¹.", "The remaining notes are on the crystal's structure and ground state.", "The crystal's relaxation began in space group P-1 with 6 atoms in the primitive cell, and ended within 0.03 Å of the higher symmetry of space group P2_1/m."]}, "run_times": {"this_property": ["Our DFT code, r²SCAN+rVV10 single point, 13 runs (6 atoms, 192 k-points): 19 to 32 s each on 4 vCPUs (Intel Xeon), summing to 5.8 min.", "Our DFT code, r²SCAN+rVV10 single point, 38 runs (12 atoms, 96 k-points): 6 to 24 s each on 16 vCPUs, summing to 9.0 min.", "Our DFT code, r²SCAN DFPT permittivity and Born charges with their ground state (6 atoms, 160 k-points, 616-point k-mesh for the density and further k-points of its own for the field's response): 52 s on 16 vCPUs (AMD EPYC).", "phonopy, phonon spectrum and thermal properties from given force constants (6 atoms): 2 s on 4 vCPUs (AMD EPYC).", "phonopy, phonon density of states from given force constants (6 atoms): 2 s on 4 vCPUs (AMD EPYC).", "phonopy, phonon dispersion from given force constants (6 atoms): 2 s on 4 vCPUs (AMD EPYC).", "Together these used 3.0 vCPU-hours."]}}